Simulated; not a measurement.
{"formula": "YNiB4", "space_group": "I4/mmm", "property": "surface energy and work function", "of": {"face": "(1 0 1)", "terminations": ["2 B, with 2 Ni at 0.45 Å beneath it as cut", "NiB2, with Y at 0.14 Å beneath it as cut"]}, "method": {"name": "r²SCAN on a slab", "program": "dft", "known_error": "In our r²SCAN tests, work functions were 0.2 eV too low on average and up to 0.7 (37 faces of 16 crystals), and five elements' mean surface energies within 21% of measurement; compounds' are untested."}, "notes": ["The slab has no spin, so any moment that Ni would take up at the face is left out.", "The surface stress is rough: in our test on one face of a metal, it went from 0.8 to 1.9 N/m with the mesh and the thickness.", "The cut breaks 28.2 Y–B (2.76 to 2.87 Å), 14.1 Ni–B (2.07 to 2.18 Å), 14.1 Y–Ni (2.95 to 3.04 Å), 9.4 B–B (1.74 Å) and 4.7 Ni–Ni (2.42 Å) bonds per nm², for the two new faces together.", "The slab's two sides differ, so its energy and stress are their means, and any pair of numbers is in the order of the terminations.", "The slab is bare and stoichiometric. A learned potential (PET-OMat) chose its cut and starting positions, from which r²SCAN relaxed it, with its middle held. A reconstruction may have been missed, and no other thickness was tried."], "values": {"mean_surface_energy_J_per_m2": 2.64, "work_function_eV": [5.22, 3.25], "mean_tensile_surface_stress_averaged_over_directions_N_per_m": 2.1, "outer_atoms_move_out_from_slab_middle_A": [{"B": -0.24}, {"Ni": -0.14, "B": -0.08}]}, "structure": {"cell": {"a": 7.511, "c": 8.508}, "sites": [["Y", "4d", 0, 0.5, 0.25], ["Y", "4e", 0, 0, 0.2962], ["Ni", "8i", 0.2274, 0, 0], ["B", "16l", 0.2237, 0.3881, 0], ["B", "16m", 0.233, 0.233, 0.1524]], "relaxed_in": "r²SCAN", "starting_structure": "a calculated one from the Materials Project", "slab": {"atoms": 48, "thickness_A": 11.3, "surface_cell": {"a": 6.8, "b": 6.8, "gamma": 67.0}}}, "ground_state": {"method": "r²SCAN", "program": "dft", "energy_above_hull_meV_per_atom": 0, "magnetic_order": "none"}, "notes_on_the_results": {"notes": ["Another cut of this face gives 2.6 J/m², as the mean of its two sides."]}, "run_times": {"this_property": ["The learned potential PET-OMat, first guess at the structure, which DFT may not use (24 atoms): 14 s on 4 vCPUs (AMD EPYC).", "The learned potential PET-OMat, screening and relaxations of candidate slabs, 4 runs: from 2.3 min (at most 112 atoms, 1 face) to 4.8 min (at most 200 atoms, 5 faces) on 16 vCPUs (AMD EPYC), summing to 15 min.", "r²SCAN relaxation in a fixed cell, 5 runs (cell with vacuum): from 44 s (48 atoms, 36 k-points, 7 steps) to 2.2 min (96 atoms, 18 k-points, 7 steps) on 16 vCPUs (AMD EPYC), summing to 7.8 min.", "r²SCAN single point, 9 runs: from 32 s (24 atoms, 768 k-points) to 2.2 min (24 atoms, 1,044 k-points) on 16 vCPUs (AMD EPYC), summing to 14 min.", "Together these used 9.6 vCPU-hours.", "These runs were for 5 cuts of its faces together."]}}